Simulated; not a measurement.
{"formula": "Sr3TcO6", "space_group": "P2_1/c", "property": "relaxed structure and formation energy", "method": {"name": "r²SCAN", "program": "dft", "known_error": "On oxides and halides in our tests, it missed measured formation enthalpies by 0.07 eV per atom and volumes by 1% on average. Its competing phases and elements may have used any of our builds. Put on one zero, their energies agreed within 0.13 meV per atom in nine of ten, but about one magnetic run in fifty ended in another state."}, "notes": ["A learned potential took the relaxation's first steps, and DFT finished it. No distortion of lower symmetry was looked for, except any that an order of spins or orbitals brings, so the crystal may be unstable against one.", "The hull is built from a list of measured and predicted phases of these elements, in the same method. Most of those were relaxed by a learned potential and then loosely by DFT, which in a few left the potential's cell as it was.", "In our tests the cohesive energies of 22 transition metals missed by 0.4 eV per atom on average, and a compound carries its elements' errors in proportion.", "The density takes Tc's mass number as 98.", "A label such as Sr1 counts that element's sites, in the structure's order.", "The formation energy is relative to fcc Sr (ferromagnetic in r²SCAN, unlike the real metal; the moments lower that metal by about 8 meV per Sr atom), hcp Tc and O₂ molecules.", "Technetium has no stable isotope, so this crystal is radioactive.", "Without a U, r²SCAN can turn an insulating oxide or halide with moments into a metal.", "r²SCAN can give a metal moments that are too large, or that the real one lacks, and can choose the wrong order."], "caution": "Some of these results are doubtful; see the notes after them.", "structure": {"cell": {"a": 5.767, "b": 6.055, "c": 10.107, "beta": 124.24}, "sites": [["Sr", "2a", 0, 0, 0], ["Sr", "4e", 0.2597, 0.0541, 0.7475], ["Tc", "2d", 0.5, 0, 0.5], ["O", "4e", 0.183, 0.0452, 0.2812], ["O", "4e", 0.2729, 0.6681, 0.041], ["O", "4e", 0.3959, 0.2331, 0.0627]], "relaxed_in": "r²SCAN", "before_relaxation": {"source": "a calculated one from the Open Quantum Materials Database", "space_group": "P2_1/c", "cell": {"a": 5.801, "b": 6.055, "c": 10.119, "beta": 124.62}, "sites": [["Sr", "2a", 0, 0, 0], ["Sr", "4e", 0.2616, 0.0536, 0.7463], ["Tc", "2d", 0.5, 0, 0.5], ["O", "4e", 0.179, 0.0441, 0.281], ["O", "4e", 0.2755, 0.6759, 0.0462], ["O", "4e", 0.3954, 0.2346, 0.0639]]}}, "values": {"formation_energy_eV_per_atom": -2.567, "energy_above_hull_meV_per_atom": 24, "cohesive_energy_eV_per_atom": 5.44, "band_gap_eV": 0.0, "states_at_fermi_level_per_eV_per_atom": 0.2, "unenhanced_sommerfeld_coefficient_mJ_per_K2_per_mol_of_atoms": 0.46, "density_g_per_cm3": 5.2, "volume_Å3_per_atom": 14.59, "magnetic_order": "ferromagnetic", "kind_of_order_is_decided_in_this_method": false, "net_moment_μB_per_formula_unit": 1.0, "dimensions_of_bonding": 3, "is_polar": false, "nearest_neighbours_Å": {"Tc–O": 1.88, "Sr–O": 2.43}, "neighbours": {"Sr1": "6 O (2 at 2.43 and 4 at 2.44 Å) [SrO₆ octahedron, angles 84 to 96°]", "Sr2": "8 O at 2.48 to 3.02 Å [1 more O at 3.44 Å]", "Tc": "6 O (2 at 1.88, 2 at 1.94 and 2 at 1.95 Å) [TcO₆ octahedron]", "O1": "1 Tc at 1.94 Å and 3 Sr (1 at 2.43, 1 at 2.48 and 1 at 2.52 Å)", "O2": "1 Tc at 1.88 Å and 4 Sr (2 at 2.44 to 2.52 and 2 at 2.86 to 2.89 Å)", "O3": "1 Tc at 1.95 Å and 4 Sr at 2.44 to 3.02 Å"}, "shortest_distances_of_other_pairs_Å": {"Sr–Sr": 3.4, "Sr–Tc": 3.43}, "lowest_mixture_of_other_formulas": [{"formula": "Sr11Tc4O24", "space_group": "I4_1/a", "share_of_atoms": 0.78, "formation_energy_eV_per_atom": -2.546, "structure_is_by_analogy": true}, {"formula": "Sr2TcO4", "space_group": "I4/mmm", "share_of_atoms": 0.14, "formation_energy_eV_per_atom": -2.622, "structure_is_from": "the Materials Project"}, {"formula": "SrO", "space_group": "Fm-3m", "share_of_atoms": 0.08, "formation_energy_eV_per_atom": -2.976, "structure_is_from": "the Materials Project"}], "energy_above_that_mixture_meV_per_atom": 24}, "notes_on_the_results": {"notes": ["The states at the Fermi level are averaged over about 0.1 eV. Its bands overlap so little that this average may be what gives it most of them, so they and the Sommerfeld coefficient are only rough.", "Through its 6 O, Sr1 shares faces with 2 Sr, edges with 4 Sr, and corners with 2 Sr (Sr–O–Sr 105°) and 6 Tc. Through its 8 O, Sr2 shares faces with 1 Sr and 1 Tc, edges with 6 Sr and 2 Tc, and corners with 7 Sr and 1 Tc. Through its 6 O, Tc shares faces with 2 Sr, edges with 4 Sr, and corners with 8 Sr.", "Another structure of this formula, one built by analogy with a form of Sr₃WO₆, in space group P1, lies 24 meV per atom below the crystal. That structure has a formation energy of −2.591 eV per atom and 14.1 Å³ per atom, and is listed with 60 atoms in its primitive cell. On its own mesh of k-points, that structure's gap is 0.1 eV in r²SCAN (a full calculation may find another magnetic order, and a gap that differs by about 1 eV).", "The relaxed crystal is itself among the listed phases, one from OQMD.", "The magnetic order is undecided, since the lowest states are too close to rank with confidence.", "It has no gap, as the valence and conduction bands overlap, by at least 0.17 eV."]}, "run_times": {"relaxation_and_ground_state": ["The learned potential PET-MAD, first guess at the structure, which DFT may not use (20 atoms): 12 s on 4 vCPUs (Intel Xeon).", "r²SCAN single point, 9 runs: from 11 s (20 atoms, 72 k-points, light settings) to 2.1 min (20 atoms, 384 k-points, spin-polarised) on 4 vCPUs, summing to 8.7 min.", "r²SCAN single point, 7 runs (spin-polarised): from 9 s (20 atoms, 64 k-points, light settings) to 92 s (40 atoms, 192 k-points) on 16 vCPUs, summing to 4.6 min.", "r²SCAN single point, 3 runs (40 atoms, spin-polarised): from 3 s (32 k-points, light settings) to 7 s (192 k-points) on one H100 GPU, summing to 17 s.", "r²SCAN relaxation, 2 runs (spin-polarised): 48 s (20 atoms, 140 k-points, 8 steps) and 1.7 min (40 atoms, 80 k-points, 7 steps) on 16 vCPUs (AMD EPYC).", "r²SCAN relaxation (40 atoms, 192 k-points, spin-polarised, 5 steps): 8 s on one H100 GPU.", "r²SCAN single point with band energies, 2 runs (20 atoms, 384 k-points, spin-polarised): 5 s (bands at 44 k-points) and 6 s (bands at 251 k-points) on one H100 GPU.", "r²SCAN single point with band energies, 2 runs (20 atoms, 384 k-points, spin-polarised): 2.2 min (bands at 17 k-points) and 3.0 min (bands at 20 k-points) on 4 vCPUs.", "Together these used 2.8 vCPU-hours and 36 s of an H100."]}}